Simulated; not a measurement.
{"formula": "YNb3(PO4)6", "space_group": "R3", "property": "dielectric response", "method": {"name": "r²SCAN perturbation theory, at 0 K", "program": "dft", "known_error": "In our tests against measurements, in r²SCAN, electronic permittivities under 5, in transition metals' compounds, were typically 10% off (4 crystals), and static ones under 20 were 4% off (85, mostly measured at room temperature)."}, "notes": ["The indices and the reflectance, at normal incidence, hold well below the gap and above the vibrations, and the polarisability is by Clausius and Mossotti's relation. A single permittivity is a mean over directions, and the single index and the reflectance follow from the mean electronic permittivity. The principal indices are listed lowest first, and the birefringence is their spread.", "Tensors have x along a and y in the plane of a and b, and a Born tensor is that of the atom at its site's listed position, with a row for each direction of the field. An element's sites are numbered in the structure's order.", "The listed frequencies are harmonic, at Γ and transverse, with each degenerate set given once. Stability away from Γ wasn't calculated.", "The static permittivity is for a cell that keeps its shape, so it leaves out any part from a piezoelectric strain.", "The remaining notes are on the crystal's structure and ground state.", "In a wide-gap oxide of Ti, V, Nb, Ta, Mo or W, the gap in r²SCAN is typically 0 to 15% below the measured edge of absorption, by our tests."], "values": {"static_permittivity": 10.9, "electronic_permittivity": 3.23, "ionic_permittivity": 7.68, "refractive_index": 1.8, "principal_refractive_indices": [1.772, 1.81, 1.81], "birefringence": 0.038, "reflectance_below_the_gap": 0.081, "electronic_polarisability_Å3_per_formula_unit": 50.7, "static_permittivity_tensor": [[11.1, 0, 0], [0, 11.1, 0], [0, 0, 10.6]], "electronic_permittivity_tensor": [[3.28, 0, 0], [0, 3.28, 0], [0, 0, 3.14]], "born_charges_e": [{"site": "Y", "mean": 4.28, "tensor": [[4.38, -0.3, 0], [0.3, 4.38, 0], [0, 0, 4.08]]}, {"site": "Nb1", "mean": 7.06, "tensor": [[7.33, -0.17, 0], [0.17, 7.33, 0], [0, 0, 6.52]]}, {"site": "Nb2", "mean": 6.8, "tensor": [[6.97, -0.35, 0], [0.35, 6.97, 0], [0, 0, 6.47]]}, {"site": "Nb3", "mean": 7.0, "tensor": [[6.77, -0.63, 0], [0.63, 6.77, 0], [0, 0, 7.45]]}, {"site": "P1", "mean": 4.78, "tensor": [[5.06, 0.47, -0.17], [-0.24, 5.09, 1.14], [-1.39, 1.12, 4.19]]}, {"site": "P2", "mean": 4.66, "tensor": [[5.34, -0.36, 0.12], [-1.07, 3.96, -0.33], [0.76, -1.14, 4.68]]}, {"site": "O1", "mean": -2.38, "tensor": [[-2.19, 1.49, -0.63], [1.61, -3.29, 1.14], [-0.88, 1.58, -1.65]]}, {"site": "O2", "mean": -2.45, "tensor": [[-2.73, 1.92, -1.09], [1.65, -2.82, 1.13], [-1.02, 1.28, -1.8]]}, {"site": "O3", "mean": -2.48, "tensor": [[-1.59, 1.24, 0.58], [1.16, -3.94, -1.46], [0.86, -1.93, -1.91]]}, {"site": "O4", "mean": -1.84, "tensor": [[-1.56, 0.33, 0.34], [0.43, -1.86, -0.67], [0.28, -0.76, -2.1]]}, {"site": "O5", "mean": -1.92, "tensor": [[-2.96, 0.19, -0.61], [0.34, -1.34, 0.06], [-0.89, -0.07, -1.46]]}, {"site": "O6", "mean": -2.3, "tensor": [[-1.67, -1.01, -0.98], [-0.92, -2.71, -1.81], [-0.64, -1.47, -2.51]]}, {"site": "O7", "mean": -2.21, "tensor": [[-2.93, 0.27, 1.76], [0.45, -1.04, -0.25], [1.39, 0.02, -2.66]]}, {"site": "O8", "mean": -2.25, "tensor": [[-2.75, 0.22, -1.64], [0.39, -1.05, 0.31], [-1.78, 0.21, -2.95]]}], "infrared_active_frequencies_cm-1": [66, 103, 108, 113, 122, 122, 135, 136, 148, 162, 169, 177, 185, 199, 212, 219, 234, 235, 254, 272, 281, 285, 289, 292, 308, 317, 323, 330, 349, 363, 379, 403, 416, 416, 428, 431, 441, 456, 544, 554, 558, 561, 578, 587, 596, 603, 624, 626, 651, 661, 885, 912, 918, 932, 932, 960, 1031, 1041, 1073, 1098, 1173, 1178, 1182, 1187, 1205, 1281], "permittivity_that_each_adds": [0.01, 0.03, 0.02, 0.0, 0.02, 0.01, 0.01, 0.0, 0.05, 0.0, 0.02, 0.18, 0.02, 0.39, 0.15, 0.07, 0.11, 0.04, 0.01, 0.31, 0.89, 0.41, 0.89, 0.12, 0.09, 0.11, 1.63, 0.44, 0.0, 0.0, 0.09, 0.01, 0.02, 0.0, 0.01, 0.0, 0.0, 0.02, 0.02, 0.0, 0.0, 0.01, 0.03, 0.0, 0.0, 0.0, 0.05, 0.0, 0.0, 0.0, 0.35, 0.31, 0.43, 0.0, 0.06, 0.01, 0.01, 0.02, 0.02, 0.0, 0.04, 0.03, 0.06, 0.0, 0.02, 0.0], "other_optical_frequencies_cm-1": [], "highest_polar_longitudinal_frequency_cm-1": 1285}, "structure": {"cell": {"a": 8.778, "c": 22.392}, "sites": [["Y", "3a", 0, 0, -0.0001], ["Nb", "3a", 0, 0, 0.222], ["Nb", "3a", 0, 0, 0.5038], ["Nb", "3a", 0, 0, 0.7222], ["P", "9b", 0.0475, 0.3802, 0.7804], ["P", "9b", 0.0708, 0.6871, 0.2799], ["O", "9b", 0.0126, 0.1974, 0.4593], ["O", "9b", 0.0284, 0.8375, 0.2734], ["O", "9b", 0.0532, 0.2074, 0.7702], ["O", "9b", 0.055, 0.2235, 0.0607], ["O", "9b", 0.1546, 0.7287, 0.6171], ["O", "9b", 0.1587, 0.4705, 0.8367], ["O", "9b", 0.1749, 0.6983, 0.2236], ["O", "9b", 0.1905, 0.7279, 0.3352]], "relaxed_in": "r²SCAN", "starting_structure": "a guess, made by putting other elements into another crystal's structure, and relaxing or resizing it with learned potentials"}, "ground_state": {"method": "r²SCAN", "program": "dft", "energy_above_hull_meV_per_atom": 0, "magnetic_order": "none"}, "notes_on_the_results": {"notes": ["Of the 7.68 that the ions add to the mean permittivity, 1.63 comes from the vibration at 323 cm⁻¹ (kinetic energy 69% O and 27% Nb), 0.89 from that at 281 cm⁻¹ (65% O and 28% Nb) and 0.89 from that at 289 cm⁻¹ (71% O and 13% Y). The lowest vibration that adds 0.1 or more is at 177 cm⁻¹ (67% O, 16% Nb and 16% P), and adds 0.18. The polar vibrations' mean frequency, weighted by what each adds and taken over inverse squares, is 300 cm⁻¹. That leaves out those under 148 cm⁻¹, which together add only 0.09.", "The lowest optical vibration's kinetic energy is 88% O, and the highest one's 63% O and 37% P."]}, "run_times": {"this_property": ["r²SCAN DFPT Γ-point phonons, permittivity and Born charges with their ground state (34 atoms, 25 k-points, further k-points of its own for the field's response): 4.9 min on 16 vCPUs (Intel Xeon)."]}}